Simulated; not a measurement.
{"subject": "A step of wet etching: the Si–O bond of Si(OH)₂–O in the ring Si(OH)₂O(SiH₂O)₂, attacked in water by F⁻, with 3 further water molecules", "context": "The cluster is a free molecule that stands for one site of strained SiO₂, with no lattice to hold it. The etchant is met in ammonium fluoride and buffered HF. Clusters and etchants are crossed systematically, so this needn't be a workable etch, and one step's rate isn't a film's etch rate.", "cluster_smiles": "O[Si:1]1(O)O[SiH2]O[SiH2][O:2]1", "etchant_smiles": "[F-:3]", "numbered_atoms": "1 is the centre, 2 leaves it, and 3 or an atom like it attacks. Protons on N, O, S and halogens are free to move, so the names are of the starting forms.", "total_charge": -1, "method": {"search": "A learned potential (OrbMol-v2), with a correction for the solvent that we fitted to DFT, searched at random for the complexes, intermediates and saddles, with protons passing directly or by way of the other molecules. It kept only paths on which the named etchant breaks the named bond, though a water may bind the centre too, and which leave the cluster's other bonds whole. So an attack by another of the molecules, on another bond or on a capping group may be faster. Most of that search ran on a quicker network that we taught to copy the potential, which then refined the lowest. All structures are closed shells, so no path by way of radicals, or of the solid's own electrons and holes, was searched.", "structures_and_vibrations": "B3LYP-D4 in PySCF, in a C-PCM continuum of water with SMD's radii (but at least 2 Å for metals), then converged the lowest candidates, followed each saddle downhill to both its ends by relaxations in short steps, and gave the vibrations, by differences of its forces. Its basis is def2-SVP on H to F, and def2-TZVP on heavier atoms without the main groups' f functions, with diffuse functions on N, chalcogens and halogens. Every structure, vibration and energy here is from DFT or beyond. ", "energies": "Final energies are single points by PySCF, in the def2-TZVPD basis with density fitting, in SMD's continuum of water at 25 °C, with SMD18's radii for Br and I and at least 2 Å for each metal. Elements past Kr have def2's scalar-relativistic core potentials, and there is no other relativity, no spin–orbit coupling and no counterpoise correction. The second continuum is C-PCM, with 1.2 times the van der Waals radii (1.32 Å for H, and at least 2.4 Å for metals) and no surface tensions. The values in a vacuum are on the same structures. There most ions with two or more negative charges don't bind their last electrons, which only the basis holds in. CCSD(T) is a composite estimate of its basis limit in a vacuum, with ωB97M-V's solvation energy added: Hartree–Fock in quadruple zeta, MP2's correlation extrapolated from triple and quadruple zeta (both by PySCF), and Psi4's DLPNO-CCSD(T) less its local MP2 in triple zeta, with its normal cut-offs, but for a tight one on pairs and looser ones on triples. The bases are jun-cc-pV(n+d)Z for H, B to F and Al to Cl, cc-pwCVnZ for the d block, and aug-cc-pwCVnZ less its highest diffuse shell for the heavier p block, with core potentials from Cu on. The d block's outer cores and the heavier p block's d shells are correlated, and other cores are frozen. On 14 small reactions of ours, the local approximation was 0.014 eV (0.6% of their mean size) from canonical CCSD(T) on average, and at most 0.04 eV (3%), and bound every complex a little too weakly.", "charges_and_bond_orders": "Charges, Wiberg's bond orders (both in intrinsic atomic orbitals) and frontier levels are ωB97M-V's in SMD. Atoms are numbered by their lines in that point's own structure, and angles are in degrees.", "free_energies": "A free energy adds to each method's energy the zero-point and thermal terms of a rigid rotor and harmonic oscillator, with Grimme's free-rotor entropy for soft modes, at 1 mol/L. Each state is the lowest arrangement that was found for it, with no symmetry number or entropy of conformers, so values are for one bond. Changes of conformer and of hydrogen bonds, the moves of protons away from an intermediate's centre or within the reactants' and products' complexes, and a metal's uptake of water are all taken to be fast.", "barriers_and_rates": "The barrier is the largest rise in free energy along the path, from the separate reactants, their complex, or any intermediate that is reached before that rise's top. B3LYP-D4, with estimated thermal terms, judges which minima off the path are so reached. But where such a minimum seemed deep enough to raise the barrier, and its way in lay within about 30 kJ/mol of that top, ωB97M-V at 25 °C settles it for all methods. Every method's barrier is along the path that is lowest by ωB97M-V, which needn't be its own lowest. Rates are Eyring's, with no tunnelling or recrossing. The continuum is that of pure water at 25 °C at every temperature, which is a rough stand-in for a hot or concentrated bath, and its own entropy is counted in the energy. Bringing molecules together costs a gas's entropy here, so a barrier from the separate reactants probably grows too fast with temperature, by roughly 15 kJ/mol in 100 K, and these rates give no reliable activation energy."}, "known_errors": "These calculations missed their check against measurements, in every method. On 31 measured rates of molecules in water, ωB97M-V's barriers are 13 kJ/mol (17%) off on average, which is over a hundredfold in rate. It orders 49 of 53 clearly different pairs of molecules' rates rightly, but its differences are about as far off as the measured ones are large. Against 19 etch rates of Si, Ge and their compounds, each taken as one site's barrier, it's 27 kJ/mol (30%) off, and orders only 16 of 21 clear pairs rightly, so it doesn't predict selectivities. Its 22 activation energies are 30 kJ/mol (51%) too low on average. No molecule tested an oxidation, fluoride's attack on Si, or any bond of Si or Ge but Si–O, and nothing tested HfO₂, ZrO₂, a low-k film or any III–V compound but AlN. For Si–O bonds, ωB97M-V's barriers are 13 kJ/mol (19%) too high on average for four methylsiloxanes with H₃O⁺ and OH⁻, but 30 (30%) too low against six etch rates of silica. In our own tests, three new searches in place of the one, with an earlier and less thorough way of following them up, moved 102 barriers by 4 kJ/mol (6%) on average, 13 of them by over 10, and by at most 26. Converging and vibrating the structures again in a triple-zeta basis on every atom moved 21 smaller cases' barriers by 1.2 kJ/mol (1.4%) on average, and by at most 4. The forces leave out the grid's response. Adding it, on a finer grid, moved 34 structures' free energies by 0.3 kJ/mol on average (0.4% of a typical barrier), and by at most 3.", "separate_reactants": {"about": "The zero of every level is the cluster alone at 1 mol/L, and the etchant together with its waters at 1 mol/L, each in the continuum.", "cluster": {"centre": "Si2", "centre's_charge": 1.96, "centre's_neighbours": [{"atoms": "Si2–O8", "group": "O(Si), which leaves", "length_ang": 1.639, "bond_order": 0.71, "charge": -1.02, "hydrogen_bonds_accepted": 0}, {"atoms": "Si2–O1", "group": "OH", "length_ang": 1.625, "bond_order": 0.77, "charge": -0.91, "hydrogen_bonds_accepted": 0, "angle_from_the_leaving_atom": 112}, {"atoms": "Si2–O3", "group": "OH", "length_ang": 1.625, "bond_order": 0.77, "charge": -0.91, "hydrogen_bonds_accepted": 0, "angle_from_the_leaving_atom": 112}, {"atoms": "Si2–O4", "group": "O(Si)", "length_ang": 1.639, "bond_order": 0.71, "charge": -1.02, "hydrogen_bonds_accepted": 0, "angle_from_the_leaving_atom": 106}], "highest_filled_eV": -10.869, "lowest_empty_eV": 0.649}, "etchant_with_its_waters": {"molecules": "F⁻ + 3 H₂O", "highest_filled_eV": -11.043, "imaginary_modes_counted_as_real_per_cm": ["44i"]}}, "mechanism": "associative: the centre takes a new group, and the bond breaks afterwards", "lowest_path_found": [{"point": "the reactants' complex", "molecules": "Si₃H₆O₅ + F⁻ + 3 H₂O", "free_energy_at_25_C_kJ_per_mol": {"ωB97M-V": 15.7, "PBE0-D3(BJ)": 10.5, "r²SCAN-D4": 5.0, "LC-ωPBE-D3(BJ)": 20.6, "ωB97M-V in C-PCM": 8.4}, "energy_without_thermal_terms_by_ωB97M-V_kJ_per_mol": -61.8, "centre": "Si2", "centre's_charge": 1.92, "centre's_neighbours": [{"atoms": "Si2–O8", "group": "O(Si), which leaves", "length_ang": 1.66, "bond_order": 0.66, "charge": -1.02, "hydrogen_bonds_accepted": 1}, {"atoms": "Si2–O1", "group": "OH", "length_ang": 1.622, "bond_order": 0.79, "charge": -0.94, "hydrogen_bonds_accepted": 0, "angle_from_the_leaving_atom": 110}, {"atoms": "Si2–O3", "group": "OH", "length_ang": 1.614, "bond_order": 0.81, "charge": -0.95, "hydrogen_bonds_accepted": 0, "angle_from_the_leaving_atom": 110}, {"atoms": "Si2–O4", "group": "O(Si)", "length_ang": 1.639, "bond_order": 0.71, "charge": -1.02, "hydrogen_bonds_accepted": 0, "angle_from_the_leaving_atom": 106}]}, {"point": "saddle 1", "what": "Between the two ends of its descents, Si2–F9 forms.", "unstable_mode_per_cm": "151i", "that_mode_mostly_changes": ["Si2–F9"], "free_energy_at_25_C_kJ_per_mol": {"ωB97M-V": 33.7, "PBE0-D3(BJ)": 42.7, "r²SCAN-D4": 30.8, "LC-ωPBE-D3(BJ)": 44.2, "ωB97M-V in C-PCM": 32.9}, "energy_without_thermal_terms_by_ωB97M-V_kJ_per_mol": -39.3, "centre": "Si2", "centre's_charge": 1.9, "centre's_neighbours": [{"atoms": "Si2–O8", "group": "O(Si), which leaves", "length_ang": 1.647, "bond_order": 0.68, "charge": -1.02, "hydrogen_bonds_accepted": 0}, {"atoms": "Si2–O1", "group": "OH", "length_ang": 1.647, "bond_order": 0.74, "charge": -0.91, "hydrogen_bonds_accepted": 0, "angle_from_the_leaving_atom": 116}, {"atoms": "Si2–O3", "group": "OH", "length_ang": 1.647, "bond_order": 0.74, "charge": -0.91, "hydrogen_bonds_accepted": 0, "angle_from_the_leaving_atom": 116}, {"atoms": "Si2–O4", "group": "O(Si)", "length_ang": 1.676, "bond_order": 0.64, "charge": -1.03, "hydrogen_bonds_accepted": 0, "angle_from_the_leaving_atom": 101}, {"atoms": "Si2–F9", "group": "F", "length_ang": 2.239, "bond_order": 0.2, "charge": -0.67, "hydrogen_bonds_accepted": 2, "angle_from_the_leaving_atom": 81}]}, {"point": "intermediate 1", "what": "an adduct", "molecules": "Si₃H₆O₅F⁻ + 3 H₂O", "free_energy_at_25_C_kJ_per_mol": {"ωB97M-V": 17.8, "PBE0-D3(BJ)": 22.8, "r²SCAN-D4": 15.6, "LC-ωPBE-D3(BJ)": 25.5, "ωB97M-V in C-PCM": 18.6}, "energy_without_thermal_terms_by_ωB97M-V_kJ_per_mol": -61.2, "centre": "Si2", "centre's_charge": 1.89, "centre's_neighbours": [{"atoms": "Si2–O8", "group": "O(Si), which leaves", "length_ang": 1.678, "bond_order": 0.65, "charge": -1.02, "hydrogen_bonds_accepted": 0}, {"atoms": "Si2–O1", "group": "OH", "length_ang": 1.691, "bond_order": 0.66, "charge": -0.88, "hydrogen_bonds_accepted": 1, "angle_from_the_leaving_atom": 118}, {"atoms": "Si2–O3", "group": "OH", "length_ang": 1.675, "bond_order": 0.71, "charge": -0.92, "hydrogen_bonds_accepted": 0, "angle_from_the_leaving_atom": 119}, {"atoms": "Si2–O4", "group": "O(Si)", "length_ang": 1.736, "bond_order": 0.56, "charge": -1.04, "hydrogen_bonds_accepted": 0, "angle_from_the_leaving_atom": 95}, {"atoms": "Si2–F9", "group": "F", "length_ang": 1.783, "bond_order": 0.44, "charge": -0.64, "hydrogen_bonds_accepted": 1, "angle_from_the_leaving_atom": 88}]}, {"point": "saddle 2", "what": "Between the two ends of its descents, Si2–O8 breaks.", "unstable_mode_per_cm": "202i", "that_mode_mostly_changes": ["Si2–O8"], "free_energy_at_25_C_kJ_per_mol": {"ωB97M-V": 43.7, "PBE0-D3(BJ)": 46.2, "r²SCAN-D4": 35.5, "LC-ωPBE-D3(BJ)": 54.7, "ωB97M-V in C-PCM": 37.8}, "energy_without_thermal_terms_by_ωB97M-V_kJ_per_mol": -34.2, "centre": "Si2", "centre's_charge": 1.93, "centre's_neighbours": [{"atoms": "Si2–O8", "group": "O(Si), which leaves", "length_ang": 2.271, "bond_order": 0.24, "charge": -1.04, "hydrogen_bonds_accepted": 2}, {"atoms": "Si2–O1", "group": "OH", "length_ang": 1.65, "bond_order": 0.74, "charge": -0.91, "hydrogen_bonds_accepted": 0, "angle_from_the_leaving_atom": 82}, {"atoms": "Si2–O3", "group": "OH", "length_ang": 1.635, "bond_order": 0.77, "charge": -0.93, "hydrogen_bonds_accepted": 0, "angle_from_the_leaving_atom": 85}, {"atoms": "Si2–O4", "group": "O(Si)", "length_ang": 1.64, "bond_order": 0.69, "charge": -1.02, "hydrogen_bonds_accepted": 0, "angle_from_the_leaving_atom": 87}, {"atoms": "Si2–F9", "group": "F", "length_ang": 1.656, "bond_order": 0.54, "charge": -0.63, "hydrogen_bonds_accepted": 0, "angle_from_the_leaving_atom": 175}]}, {"point": "the products' complex", "molecules": "Si₃H₆O₅F⁻ + 3 H₂O", "free_energy_at_25_C_kJ_per_mol": {"ωB97M-V": 16.6, "PBE0-D3(BJ)": 9.4, "r²SCAN-D4": 1.6, "LC-ωPBE-D3(BJ)": 24.0, "ωB97M-V in C-PCM": 11.0}, "energy_without_thermal_terms_by_ωB97M-V_kJ_per_mol": -58.2, "centre": "Si2", "centre's_charge": 1.94, "centre's_neighbours": [{"atoms": "Si2–O8", "group": "OH(Si), which leaves", "length_ang": 3.523, "bond_order": 0, "charge": -0.93, "hydrogen_bonds_accepted": 1}, {"atoms": "Si2–O1", "group": "O", "length_ang": 1.581, "bond_order": 0.96, "charge": -1.07, "hydrogen_bonds_accepted": 2}, {"atoms": "Si2–O3", "group": "OH", "length_ang": 1.636, "bond_order": 0.75, "charge": -0.95, "hydrogen_bonds_accepted": 0}, {"atoms": "Si2–O4", "group": "O(Si)", "length_ang": 1.642, "bond_order": 0.68, "charge": -1.02, "hydrogen_bonds_accepted": 0}, {"atoms": "Si2–F9", "group": "F", "length_ang": 1.627, "bond_order": 0.59, "charge": -0.6, "hydrogen_bonds_accepted": 0}]}], "barrier": {"at_25_C_kJ_per_mol": {"ωB97M-V": 43.7, "PBE0-D3(BJ)": 46.2, "r²SCAN-D4": 35.5, "LC-ωPBE-D3(BJ)": 54.7, "ωB97M-V in C-PCM": 37.8}, "range_over_the_methods_kJ_per_mol": 19.2, "that_range_as_percent_of_ωB97M-V's_barrier": 44, "by_ωB97M-V_it_runs": "from the separate reactants to saddle 2", "its_parts_by_ωB97M-V_kJ_per_mol": {"energy_in_a_vacuum": -115.9, "the_continuum": 81.6, "zero_point_energy": 16.3, "thermal_enthalpy": -5.3, "minus_T_times_entropy": 66.9}, "the_same_rise_by_the_structures'_B3LYP-D4_kJ_per_mol": 52.1}, "rates": [{"celsius": 25, "barrier_by_ωB97M-V_kJ_per_mol": 43.7, "log10_of_the_rate_per_second_with_1_mol_per_L_of_etchant": {"ωB97M-V": 5.1, "PBE0-D3(BJ)": 4.7, "r²SCAN-D4": 6.6, "LC-ωPBE-D3(BJ)": 3.2, "ωB97M-V in C-PCM": 6.2}, "log10_of_the_dilute_rate_constant_from_the_separate_reactants_by_ωB97M-V_L_per_mol_s": 5.1}, {"celsius": 80, "barrier_by_ωB97M-V_kJ_per_mol": 55.6, "log10_of_the_rate_per_second_with_1_mol_per_L_of_etchant": {"ωB97M-V": 4.7, "PBE0-D3(BJ)": 4.3, "r²SCAN-D4": 5.9, "LC-ωPBE-D3(BJ)": 3.0, "ωB97M-V in C-PCM": 5.5}}], "net_reaction": {"about": "That bond's reaction with the neutral reagent, between separate molecules in the continuum with no explicit water, each at 1 mol/L but for water, which is pure. Against eight measured equilibria, ωB97M-V's net reactions are 28 kJ/mol (109%) too favourable for the four in which HF replaces a borate's OH, and 6 (47%) off on average for the rest. Against the NBS tables (Wagman et al., J. Phys. Chem. Ref. Data 11, Suppl. 2, 1982), ωB97M-V in SMD hydrates a lone HF 14 kJ/mol (43%) too weakly, and a water 4 kJ/mol (16%) too strongly, which by itself makes the side with HF too high.", "smiles": "F + O[Si]1(O)O[SiH2]O[SiH2]O1 >> O[SiH2]O[SiH2]O[Si](O)(O)F", "free_energy_at_25_C_kJ_per_mol": {"ωB97M-V": -20.4, "PBE0-D3(BJ)": -22.1, "r²SCAN-D4": -27.4, "LC-ωPBE-D3(BJ)": -17.2, "CCSD(T)": -19.2, "ωB97M-V in C-PCM": -19.3}, "energy_without_thermal_terms_by_ωB97M-V_kJ_per_mol": -56.4}, "starts_in_the_search": 10127, "series": ["Si(OH)₂ in a ring of O and SiH₂, in which what changes is the ring's size", "Si(OH)₂–O in the ring Si(OH)₂O(SiH₂O)₂ with each etchant"], "structures_ang": {"the separate cluster": ["O 1.630 1.634 1.408", "Si 0.317 0.715 1.139", "O -0.512 0.855 2.529", "O 0.708 -0.841 0.806", "Si 0.437 -1.855 -0.472", "O -0.431 -0.987 -1.577", "Si -1.015 0.557 -1.584", "O -0.547 1.238 -0.152", "H 2.289 1.741 0.706", "H -1.347 0.377 2.639", "H -0.353 -3.014 -0.019", "H 1.727 -2.257 -1.061", "H -0.416 1.307 -2.703", "H -2.487 0.531 -1.656"], "the reactants' complex": ["O 1.104 -1.093 -0.928", "Si 0.681 -0.518 0.529", "O -0.692 -1.130 1.117", "O 1.897 -0.871 1.571", "Si 2.915 0.037 2.496", "O 2.534 1.617 2.203", "Si 1.423 2.346 1.223", "O 0.588 1.138 0.471", "F -2.851 -0.586 -0.034", "O -2.724 -2.257 -2.019", "O -1.790 1.446 -1.333", "O -0.658 -0.619 -2.871", "H 0.471 -0.954 -1.692", "H -1.580 -0.922 0.662", "H 2.693 -0.265 3.922", "H 4.310 -0.218 2.092", "H 0.499 3.152 2.043", "H 2.120 3.168 0.216", "H -2.424 -3.107 -1.666", "H -2.821 -1.662 -1.222", "H -1.023 1.644 -0.768", "H -1.036 0.208 -2.491", "H -1.361 -1.288 -2.686", "H -2.275 0.736 -0.834"], "saddle 1": ["O -1.741 1.795 0.770", "Si -1.200 0.248 0.933", "O -0.881 -0.338 2.439", "O -2.645 -0.553 0.653", "Si -3.200 -1.634 -0.434", "O -1.970 -1.962 -1.492", "Si -0.422 -1.379 -1.540", "O -0.264 -0.333 -0.292", "F 0.690 1.362 1.379", "O 2.557 -0.503 1.257", "O 2.863 -0.030 -1.513", "O 1.410 2.337 -0.971", "H -1.042 2.444 0.942", "H -0.077 0.050 2.817", "H -3.593 -2.888 0.243", "H -4.339 -1.068 -1.187", "H 0.517 -2.505 -1.381", "H -0.216 -0.676 -2.821", "H 1.879 0.217 1.347", "H 3.313 -0.207 1.783", "H 2.379 0.824 -1.475", "H 2.843 -0.319 -0.575", "H 1.152 2.018 -0.067", "H 1.986 3.100 -0.816"], "intermediate 1": ["O -1.111 0.338 1.641", "Si 0.444 0.885 1.267", "O 1.425 1.653 2.387", "O 1.096 -0.658 1.721", "Si 1.800 -1.941 1.042", "O 2.120 -1.576 -0.547", "Si 1.771 -0.171 -1.339", "O 0.942 0.806 -0.333", "F -0.282 2.468 0.885", "O -1.885 2.477 -1.376", "O -2.049 -1.687 0.067", "O -2.076 -0.190 -2.232", "H -1.789 1.022 1.532", "H 1.281 2.610 2.416", "H 0.908 -3.125 1.063", "H 3.081 -2.267 1.711", "H 0.950 -0.485 -2.528", "H 3.036 0.479 -1.746", "H -1.291 2.481 -0.600", "H -1.928 1.535 -1.656", "H -1.683 -1.023 0.702", "H -1.452 -2.449 0.117", "H -2.024 -0.784 -1.442", "H -1.284 -0.398 -2.751"], "saddle 2": ["O 2.274 -1.305 0.158", "Si 0.749 -1.902 -0.041", "O -0.374 -1.823 1.145", "O 0.216 -2.152 -1.572", "Si -0.552 -1.524 -2.871", "O -0.209 0.079 -2.980", "Si 0.330 1.092 -1.770", "O 0.284 0.297 -0.368", "F 1.197 -3.466 0.268", "O -2.050 0.375 0.977", "O 1.155 1.547 1.873", "O -1.225 1.985 3.132", "H 2.315 -0.341 0.078", "H -0.998 -1.062 1.170", "H -0.056 -2.203 -4.085", "H -2.012 -1.711 -2.720", "H -0.559 2.282 -1.769", "H 1.705 1.515 -2.149", "H -1.886 0.937 1.767", "H -1.261 0.534 0.400", "H 1.634 2.341 1.593", "H 0.847 1.118 1.028", "H -1.211 1.506 3.974", "H -0.313 1.877 2.759"], "the products' complex": ["O 0.509 -1.049 1.160", "Si 1.125 0.361 1.525", "O 2.385 0.845 0.600", "O 0.010 1.565 1.587", "Si -1.349 2.262 1.019", "O -2.540 1.152 0.818", "Si -2.846 -0.371 0.264", "O -1.493 -1.029 -0.380", "F 1.739 0.374 3.032", "O 1.867 -2.696 -0.419", "O -0.224 0.320 -2.442", "O 2.397 -0.353 -1.815", "H -0.669 -1.087 0.254", "H 2.440 0.447 -0.312", "H -1.060 2.900 -0.286", "H -1.819 3.249 2.010", "H -3.862 -0.290 -0.805", "H -3.339 -1.163 1.414", "H 1.383 -2.118 0.242", "H 2.631 -3.048 0.062", "H -0.352 1.259 -2.238", "H -0.716 -0.159 -1.734", "H 1.488 -0.110 -2.112", "H 2.294 -1.261 -1.444"]}, "run_times": ["search by a learned potential (OrbMol-v2) plus a model of solvation (24 atoms): 872 s on 32 vCPUs (AMD EPYC).", "convergence of saddles, with the descents to their ends, by B3LYP-D4 in C-PCM water, in PySCF, 2 runs (24 atoms): 485 to 843 s each on 8 vCPUs (AMD EPYC, Intel Xeon).", "relaxation of the lowest candidates by B3LYP-D4 in C-PCM water, in PySCF, 5 runs (14 to 24 atoms): 115 to 387 s each on 8 vCPUs (AMD EPYC, Intel Xeon).", "vibrations by B3LYP-D4 in C-PCM water, in PySCF, 7 runs (14 to 24 atoms): 156 to 847 s each on 16 vCPUs (AMD EPYC).", "search by a learned potential (OrbMol-v2) plus a model of solvation, 3 runs (10 to 16 atoms): 96 to 170 s each on 16 vCPUs (Intel Xeon).", "relaxation of the lowest candidates by B3LYP-D4 in C-PCM water, in PySCF, 2 runs (2 to 10 atoms): 12 to 149 s each on 4 vCPUs (AMD EPYC, Intel Xeon).", "vibrations by B3LYP-D4 in C-PCM water, in PySCF, 2 runs (2 to 10 atoms): 7 to 75 s each on 4 vCPUs (AMD EPYC, Intel Xeon).", "search by a learned potential (OrbMol-v2) plus a model of solvation (2 atoms): 11 s on 4 vCPUs (AMD EPYC).", "def2-TZVPD single points in PySCF, in four functionals in SMD water, and in ωB97M-V also in C-PCM and a vacuum, 9 runs (2 to 24 atoms): 11 to 1,048 s each on 4 vCPUs (AMD EPYC, Intel Xeon)."]}